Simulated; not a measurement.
{"material": "amorphous SiO₂/largely crystalline HfO₂ with an oxide layer of 50% Mo and 50% Pm", "family": "dipole layers between amorphous silica and largely crystalline hafnia", "design": {"dopant": "Mo", "codopant": "Pm", "share": 50}, "added_cations_1e14_per_cm2": {"Mo": 3.63, "Pm": 3.63}, "method": "Learned potentials made this structure. NEP89 quenched the two films, and PET-MAD relaxed them, and then, with every mass set to 25 u, melted the middle of the stack at 5000 K, held it at 3200 K for 4.5 ps, cooled it to 1400 K in 9 ps and then to 100 K, and relaxed it. r²SCAN in our DFT code at 500 eV (PAW, Γ point, dipole correction) then relaxed it for up to 12 steps, towards 0.12 eV/Å. Atoms tagged 0 stayed where the potentials put them, and those tagged 2 moved as one body. The undoped stacks' and crystalline oxides' values were calculated beforehand in our DFT code, with the same PAW files. A threshold shift is the vacuum step of a blank, which is the same stack with a layer of HfO₂, less this stack's. The learned potential is poor for open 4f shells, so it melted La in place of Pm, and only the DFT relaxation tells the two apart. There Pm is trivalent, with its 4f electrons held in the core, so their levels are left out of the gap.", "check_against_measurements": "This method missed its check: for six elements, differences between mean shifts were 0.32 V off, where 0.25 was allowed and predicting no change gives 0.44. That supports a large change's direction, and not its size. The other quantities are unchecked. No measured shift was compared for Mo. No measured shift was compared for Pm.", "limits": "There is no silicon channel, gate metal or fixed charge, and the layer was put at the interface by hand. The potentials have no explicit long-range electrostatics. PET-MAD's energies favour large dipoles more than r²SCAN's do, so it probably exaggerates differences between layers. The slab's free faces can set its gap. The melt's height is fixed by an assumed volume for each oxide, which the added thickness mostly repeats.", "note": "This is one small glass. Its step scatters from glass to glass by 0.6 to 1.2 V, depending on the layer, so only the mean of many is a prediction. A state's shares are as our DFT code divides it among the atoms, and another division would give other shares.", "caution": "Some of these results are doubtful; see the notes after them.", "zero_of_the_shifts": "The blank only adds HfO₂ to HfO₂, which should shift nothing, yet its vacuum step lies 0.26 ± 0.05 V from that of the stack with no layer, for an unknown cause. So the zero of these shifts is unsure by about that much, and those from the blank were mostly more negative than the measured ones.", "threshold_shift_of_all_cells_V": {"mean": -0.366, "standard_error": 0.074, "cells": 124, "mean_from_the_stack_with_no_layer": -0.095}, "r2SCAN": {"vacuum_step_hafnia_less_silica_eV": -0.957, "slab_gap_eV": 2.659, "highest_filled_state_shares": {"Si": 0.0, "O": 0.95, "Hf": 0.03, "Mo": 0.0, "Pm": 0.01}, "lowest_empty_state_shares": {"Si": 0.01, "O": 0.39, "Hf": 0.0, "Mo": 0.58, "Pm": 0.01}, "threshold_shift_V": -0.884, "largest_force_left_eV_per_angstrom": 0.107, "dopants": {"Mo": {"effective_coordination_number": 4.34, "oxygen_bond_angstrom": 1.808, "share_of_its_oxygens_on_Si": 0.22, "share_of_its_oxygens_on_Hf": 0.39}, "Pm": {"effective_coordination_number": 5.63, "oxygen_bond_angstrom": 2.361, "share_of_its_oxygens_on_Si": 0.26, "share_of_its_oxygens_on_Hf": 0.48}}, "Si_O_Si_bridges": 44, "oxygens_on_one_Si": 8, "O_O_bonds": 0}, "structure_from_the_learned_potentials": {"cell_angstrom": [10.5, 10.5, 30.0], "elements": "Si O O O O Si Si O O O Si O Si O O Si Si O Si Si O O O O O O O Si O O Si O O O O O O O Si O Si Si O O Si O Si O O O O Si O O O O Si O O O Si O O Si O O Si O O Si Si Si O O O O Hf O O Hf Hf O O O O O Hf O O O O O Hf O O O Hf O O O O O O Hf O O Hf Hf Hf O O O O O Hf O O Hf Hf Hf O O Hf O O Hf O O O O Hf Hf O O Hf O Hf O Hf Hf O Hf Hf O O O O O O O O O O O Mo Mo Mo O Mo Pm Pm Pm O Pm O O O O O O", "tags": "11111010010010001101010101001101001111001001101010010010000111100101101111211121121112111212112221221111212212122111111222222121212211222212222211111111111111111111111111", "positions_angstrom": [[6.234, 7.204, 12.491], [7.059, 8.555, 12.117], [3.538, 9.634, 10.917], [1.833, 0.172, 13.964], [9.463, 6.594, 13.87], [1.683, 9.349, 5.926], [9.543, 6.06, 9.545], [3.358, 4.165, 8.522], [4.925, 0.256, 5.684], [8.462, 10.235, 10.599], [9.61, 0.079, 6.11], [5.833, 0.377, 8.15], [4.157, 3.129, 12.903], [0.012, 7.313, 8.802], [5.95, 8.423, 5.354], [5.747, 9.278, 8.42], [8.798, 3.088, 9.702], [2.094, 6.638, 12.483], [7.364, 8.308, 6.198], [6.915, 4.429, 11.754], [2.105, 6.207, 7.77], [0.352, 4.704, 12.553], [8.967, 1.576, 5.932], [3.966, 1.584, 12.323], [4.511, 8.769, 7.475], [5.562, 8.562, 9.826], [7.072, 8.589, 7.782], [4.584, 9.181, 5.881], [9.666, 2.041, 10.592], [4.1, 3.234, 14.511], [1.116, 0.447, 8.231], [7.443, 3.616, 10.45], [8.209, 4.13, 6.623], [3.106, 8.949, 5.203], [4.571, 6.015, 15.92], [4.667, 7.642, 12.092], [8.221, 4.549, 12.735], [2.923, 4.081, 12.398], [8.014, 2.541, 6.855], [8.266, 6.064, 8.523], [0.281, 10.433, 13.805], [0.682, 6.831, 7.398], [0.907, 7.991, 6.32], [0.756, 0.059, 9.803], [7.22, 10.099, 11.652], [1.533, 2.036, 8.216], [9.954, 0.448, 10.747], [8.243, 2.182, 8.426], [1.703, 5.096, 10.304], [2.145, 10.183, 7.238], [6.48, 2.259, 6.447], [4.26, 0.72, 10.971], [10.131, 0.107, 7.668], [10.202, 5.732, 6.742], [6.525, 5.988, 11.446], [7.892, 6.78, 6.029], [8.597, 5.654, 6.973], [3.987, 2.076, 7.256], [8.492, 9.428, 5.791], [9.396, 6.38, 11.125], [1.796, 5.172, 11.946], [3.555, 6.814, 9.782], [9.778, 4.388, 9.444], [5.31, 1.259, 6.888], [0.48, 10.253, 5.232], [5.572, 3.699, 12.292], [3.064, 2.584, 8.454], [3.669, 1.664, 9.758], [5.874, 0.356, 11.071], [2.675, 5.5, 9.089], [4.22, 8.076, 10.569], [9.484, 5.608, 12.618], [8.862, 2.958, 19.075], [1.512, 8.387, 19.737], [1.859, 9.261, 22.983], [6.837, 4.51, 17.022], [7.134, 4.088, 19.277], [3.852, 7.79, 20.506], [8.858, 9.261, 22.982], [3.384, 9.497, 19.538], [1.995, 6.667, 20.622], [3.609, 8.935, 24.796], [9.343, 8.294, 19.582], [5.53, 2.697, 18.837], [0.097, 0.18, 20.987], [1.855, 1.288, 22.782], [0.042, 4.147, 19.443], [0.122, 5.679, 21.023], [3.567, 5.313, 21.148], [5.358, 4.009, 22.982], [8.785, 5.465, 19.129], [8.859, 4.013, 22.985], [5.369, 6.495, 20.72], [5.167, 10.45, 19.118], [3.608, 1.242, 24.736], [0.107, 6.494, 24.746], [3.61, 10.374, 23.265], [6.904, 0.357, 15.93], [7.109, 6.493, 24.741], [1.86, 4.013, 22.98], [10.431, 8.706, 16.98], [7.13, 0.154, 21.084], [3.568, 0.119, 21.201], [5.438, 1.413, 20.593], [0.111, 3.683, 24.795], [5.303, 5.263, 19.185], [5.358, 7.788, 24.372], [0.107, 10.376, 23.266], [6.618, 6.19, 15.973], [7.107, 3.683, 24.797], [0.006, 2.775, 20.99], [0.108, 8.936, 24.795], [8.856, 1.289, 22.785], [3.712, 2.581, 20.73], [3.557, 4.013, 19.27], [8.309, 7.368, 16.182], [1.064, 2.754, 15.108], [8.809, 1.51, 20.625], [8.712, 6.756, 20.617], [8.858, 7.789, 24.372], [8.86, 6.54, 22.788], [3.61, 6.493, 24.744], [5.358, 2.537, 24.371], [5.356, 1.288, 22.785], [0.108, 1.243, 24.738], [1.792, 1.614, 20.71], [7.106, 8.934, 24.796], [4.543, 9.041, 14.961], [5.356, 6.536, 22.788], [1.744, 3.011, 19.272], [8.858, 2.538, 24.371], [1.857, 7.79, 24.375], [8.63, 2.452, 16.031], [7.123, 5.311, 21.125], [0.109, 5.128, 23.272], [5.359, 9.259, 22.98], [3.609, 5.126, 23.27], [7.109, 1.242, 24.742], [0.137, 9.754, 18.924], [7.109, 5.125, 23.27], [1.857, 6.54, 22.791], [1.858, 2.538, 24.368], [7.11, 10.376, 23.268], [3.608, 3.684, 24.796], [2.586, 7.36, 15.41], [0.25, 3.844, 17.342], [0.36, 0.928, 17.268], [6.876, 7.727, 20.284], [10.403, 0.043, 12.235], [3.509, 3.712, 17.259], [1.964, 5.474, 19.065], [0.113, 8.842, 14.257], [3.444, 8.729, 17.614], [6.785, 2.547, 14.376], [7.801, 1.205, 14.71], [10.001, 7.594, 15.615], [10.434, 2.364, 16.388], [8.888, 0.314, 18.956], [4.13, 7.898, 16.211], [2.391, 4.745, 15.603], [5.387, 2.686, 16.483], [2.657, 8.655, 13.372], [1.941, 0.33, 19.129], [7.194, 9.309, 18.668], [9.732, 0.813, 14.679], [0.378, 6.189, 16.066], [7.611, 0.338, 13.074], [7.065, 2.682, 20.813], [5.9, 7.736, 17.07], [6.395, 6.707, 14.004]]}, "structure_after_r2SCAN": {"cell_angstrom": [10.5, 10.5, 30.0], "elements": "Si O O O O Si Si O O O Si O Si O O Si Si O Si Si O O O O O O O Si O O Si O O O O O O O Si O Si Si O O Si O Si O O O O Si O O O O Si O O O Si O O Si O O Si O O Si Si Si O O O O Hf O O Hf Hf O O O O O Hf O O O O O Hf O O O Hf O O O O O O Hf O O Hf Hf Hf O O O O O Hf O O Hf Hf Hf O O Hf O O Hf O O O O Hf Hf O O Hf O Hf O Hf Hf O Hf Hf O O O O O O O O O O O Mo Mo Mo O Mo Pm Pm Pm O Pm O O O O O O", "tags": "11111010010010001101010101001101001111001001101010010010000111100101101111211121121112111212112221221111212212122111111222222121212211222212222211111111111111111111111111", "positions_angstrom": [[6.221, 7.219, 12.418], [7.045, 8.572, 12.084], [3.526, 9.628, 10.914], [1.872, 0.108, 13.909], [9.387, 6.579, 13.797], [1.683, 9.349, 5.926], [9.549, 6.055, 9.526], [3.358, 4.165, 8.522], [4.925, 0.256, 5.684], [8.446, 10.254, 10.566], [9.61, 0.079, 6.11], [5.833, 0.377, 8.15], [4.123, 3.186, 12.792], [0.012, 7.313, 8.802], [5.95, 8.423, 5.354], [5.747, 9.278, 8.42], [8.797, 3.098, 9.683], [2.032, 6.636, 12.403], [7.364, 8.308, 6.198], [6.88, 4.461, 11.662], [2.105, 6.207, 7.77], [0.304, 4.683, 12.496], [8.967, 1.576, 5.932], [3.957, 1.613, 12.3], [4.511, 8.769, 7.475], [5.552, 8.557, 9.817], [7.072, 8.589, 7.782], [4.584, 9.181, 5.881], [9.658, 2.055, 10.578], [4.091, 3.406, 14.383], [1.116, 0.447, 8.231], [7.427, 3.643, 10.374], [8.209, 4.13, 6.623], [3.106, 8.949, 5.203], [4.591, 6.096, 15.904], [4.64, 7.627, 12.063], [8.169, 4.542, 12.664], [2.878, 4.074, 12.226], [8.014, 2.541, 6.855], [8.266, 6.064, 8.523], [0.319, 10.409, 13.723], [0.682, 6.831, 7.398], [0.907, 7.991, 6.32], [0.753, 0.057, 9.785], [7.222, 10.121, 11.641], [1.533, 2.036, 8.216], [9.94, 0.459, 10.71], [8.243, 2.182, 8.426], [1.623, 5.136, 10.236], [2.145, 10.183, 7.238], [6.48, 2.259, 6.447], [4.251, 0.723, 10.971], [10.131, 0.107, 7.668], [10.202, 5.732, 6.742], [6.521, 6.026, 11.35], [7.892, 6.78, 6.029], [8.597, 5.654, 6.973], [3.987, 2.076, 7.256], [8.492, 9.428, 5.791], [9.373, 6.382, 11.093], [1.734, 5.173, 11.879], [3.562, 6.798, 9.768], [9.781, 4.385, 9.409], [5.31, 1.259, 6.888], [0.48, 10.253, 5.232], [5.515, 3.745, 12.134], [3.064, 2.584, 8.454], [3.662, 1.65, 9.744], [5.86, 0.358, 11.067], [2.675, 5.5, 9.089], [4.204, 8.075, 10.546], [9.44, 5.584, 12.558], [8.877, 3.045, 18.71], [1.523, 8.481, 19.397], [1.862, 9.34, 22.62], [6.805, 4.435, 16.736], [7.135, 4.14, 18.948], [3.863, 7.862, 20.086], [8.861, 9.34, 22.619], [3.388, 9.592, 19.178], [2.009, 6.753, 20.24], [3.612, 9.014, 24.433], [9.331, 8.402, 19.271], [5.504, 2.772, 18.556], [0.095, 0.263, 20.655], [1.858, 1.368, 22.419], [0.037, 4.229, 19.086], [0.132, 5.758, 20.635], [3.581, 5.399, 20.792], [5.361, 4.089, 22.619], [8.766, 5.553, 18.757], [8.862, 4.092, 22.622], [5.382, 6.589, 20.358], [5.183, 10.526, 18.763], [3.611, 1.321, 24.373], [0.11, 6.573, 24.383], [3.613, 10.453, 22.902], [7.037, 0.539, 15.967], [7.112, 6.572, 24.378], [1.863, 4.092, 22.617], [10.425, 8.807, 16.733], [7.139, 0.205, 20.694], [3.586, 0.191, 20.842], [5.433, 1.476, 20.247], [0.114, 3.762, 24.432], [5.334, 5.364, 18.824], [5.361, 7.868, 24.009], [0.11, 10.455, 22.903], [6.615, 6.208, 15.858], [7.11, 3.762, 24.434], [-0.006, 2.859, 20.636], [0.111, 9.016, 24.432], [8.859, 1.368, 22.422], [3.715, 2.655, 20.434], [3.598, 4.093, 18.985], [8.327, 7.333, 16.124], [1.249, 2.868, 14.794], [8.824, 1.592, 20.267], [8.711, 6.831, 20.25], [8.861, 7.868, 24.009], [8.863, 6.62, 22.425], [3.613, 6.572, 24.381], [5.361, 2.617, 24.008], [5.359, 1.367, 22.422], [0.111, 1.322, 24.375], [1.792, 1.706, 20.368], [7.11, 9.013, 24.433], [4.573, 9.082, 14.601], [5.359, 6.615, 22.425], [1.762, 3.144, 18.984], [8.862, 2.617, 24.008], [1.86, 7.869, 24.012], [8.768, 2.744, 15.554], [7.126, 5.386, 20.77], [0.112, 5.207, 22.91], [5.362, 9.339, 22.616], [3.612, 5.206, 22.907], [7.112, 1.321, 24.379], [0.139, 9.838, 18.599], [7.112, 5.204, 22.907], [1.86, 6.62, 22.428], [1.862, 2.617, 24.004], [7.113, 10.455, 22.905], [3.611, 3.763, 24.432], [2.698, 7.35, 15.154], [0.355, 3.961, 16.993], [0.431, 1.086, 16.957], [6.885, 7.803, 19.926], [10.423, 0.056, 12.171], [3.524, 3.727, 17.014], [2.033, 5.599, 18.668], [0.123, 8.795, 14.071], [3.393, 8.978, 17.206], [6.676, 2.535, 14.234], [7.842, 1.326, 14.63], [9.986, 7.6, 15.451], [10.563, 2.485, 16.013], [8.907, 0.415, 18.595], [4.202, 8.034, 15.955], [2.471, 4.884, 15.501], [5.336, 2.702, 16.244], [2.647, 8.619, 13.257], [1.942, 0.433, 18.802], [7.208, 9.446, 18.44], [9.79, 0.824, 14.578], [0.496, 6.291, 15.881], [7.638, 0.352, 13.048], [7.082, 2.742, 20.478], [5.914, 7.914, 16.838], [6.395, 6.681, 13.912]]}, "notes_on_the_results": {"known_limit": "Where our DFT code holds a lanthanide's 4f shell in the core, it uses pslibrary's PAW files with an added f projector. That projector was set by agreement with VASP, so a repeat in VASP isn't wholly independent. "}, "run_times": ["melt and quench of 2 cells with the learned potential PET-MAD, 64 runs (170 atoms): 2,472 to 7,018 s each on 4 vCPUs (AMD EPYC, Intel Xeon).", "r²SCAN relaxation in our DFT code, 126 runs (170 atoms): 130 to 1,284 s each on 16 vCPUs (AMD EPYC, Intel Xeon).", "HSE06 single point in our DFT code, 4 runs (170 atoms): 498 to 1,972 s each on 16 vCPUs (AMD EPYC, Intel Xeon)."]}